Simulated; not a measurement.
{"formula": "PrPt4In", "space_group": "F-43m", "property": "electric field gradients and quadrupole couplings", "method": {"name": "r²SCAN", "program": "our DFT code", "known_error": "These runs use's own PAW data, which differ from the ground state's."}, "notes": ["The gradients are for atoms at rest. Vzz is the tensor's principal value of largest size.", "Spin–orbit coupling is left out, which can move the gradients at and beside Pt and In. In our tests it moved some heavy elements' by next to nothing, and Bi's in Bi₂Se₃ by over half.", "We haven't compared a gradient at Pt with measurement, so the known error doesn't cover it.", "In our tests on five metals of lanthanides with 4f in the core, each relaxed in both codes, our DFT code's and VASP's gradients at atoms other than the lanthanide and Pt differed by up to a quarter, and small ones and their asymmetries by more.", "The remaining notes are on the crystal's structure and ground state.", "Pr is calculated as trivalent, with its 4f electrons held in the core, so their moment and levels are left out. Its PAW file is pslibrary's, regenerated with an added f projector that was set by agreement with VASP.", "The ground state's values with spin–orbit coupling are our DFT code's without it, plus the changes that VASP finds in r²SCAN, since our DFT code can't add it with our PAW files that hold 4f electrons in the core."], "values": {"sites": {"Pr": {"Vzz_1e21_V_per_m2": 0.0}, "Pt": {"Vzz_1e21_V_per_m2": -30.0, "asymmetry": 0.0, "Vzz_axis": "along ⟨111⟩"}, "In": {"Vzz_1e21_V_per_m2": 0.0}}}, "structure": {"cell": {"a": 7.674}, "sites": [["Pr", "4a", 0, 0, 0], ["Pt", "16e", 0.6243, 0.6243, 0.6243], ["In", "4c", 0.25, 0.25, 0.25]], "relaxed_in": "r²SCAN", "starting_structure": "a calculated one from the Materials Project"}, "ground_state": {"method": "r²SCAN", "program": "our DFT code", "energy_above_hull_meV_per_atom": 0, "magnetic_order_without_4f_moments": "none"}, "notes_on_the_results": {"notes": ["Among the atoms of Pt, Vzz lies along 4 different directions.", "By Löwdin's projections in our DFT code, Pt's d orbitals hold 8.99 electrons, and dxy + dx²−y² − (dxz + dyz)/2 − dz² is +0.13, with z along the axis of Vzz. These counts move charge from anions to cations, so they compare only between sites with like neighbours, and to about 0.03 electron. A positive imbalance makes Vzz more positive, but uneven p orbitals, which aren't counted, often outweigh it.", "The gradient at Pt is what is left of large parts that cancel."]}, "run_times": {"this_property": ["Our DFT code, r²SCAN single point with electric field gradients (6 atoms, 15×15×15 k-mesh): 63 s on 4 vCPUs (Intel Xeon).", "Our DFT code, r²SCAN single point with electric field gradients on a coarser k-mesh as a check (6 atoms, 12×12×12 k-mesh): 22 s on 4 vCPUs (Intel Xeon).", "Our DFT code, r²SCAN single point (6 atoms, 9×9×9 k-mesh): 8 s on 4 vCPUs (AMD EPYC).", "Together these used 6.2 vCPU-minutes."]}}